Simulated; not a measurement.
{"formula": "Cs3Cu2I5", "space_group": "Pnma", "property": "the band gap in the modified Becke–Johnson potential, a semilocal stand-in for a hybrid", "method": {"name": "the mBJ potential, starting from the crystal as relaxed in r²SCAN+rVV10", "program": "VASP 6.6.1", "run_in": "mBJ", "in_general": "Tran and Blaha's potential (2009) is made for gaps. It is self-consistent on the ground state's structure and magnetic order, without spin–orbit coupling. In our tests against measured gaps, it erred by 0.2 eV without bias for 29 common s–p semiconductors, where r²SCAN was 0.55 too low. mBJ averaged 0.7 too low for wide-gap insulators, 0.4 for empty d shells and 1.3 for copper(I). Open d shells can be far off. VASP gives the potential and its levels, and our own scripts find the band edges.", "caveats": ["The authors of mBJ fitted its two parameters to the measured band gaps of 23 solids, and this crystal may have been among them."]}, "values": {"band_gap_in_mBJ_in_eV": 3.46, "excess_of_the_least_direct_gap_over_the_band_gap_in_mBJ_in_eV": 0}, "structure": {"cell": {"a": 10.089, "b": 11.576, "c": 14.145}, "sites": [["Cs", "4c", 0.0887, 0.25, 0.0505], ["Cs", "8d", 0.0521, 0.5107, 0.3224], ["Cu", "4c", 0.2118, 0.25, 0.4548], ["Cu", "4c", 0.2409, 0.25, 0.6268], ["I", "4c", 0.1593, 0.25, 0.7938], ["I", "4c", 0.2957, 0.25, 0.2841], ["I", "4c", 0.4615, 0.25, 0.0116], ["I", "8d", 0.1938, 0.5589, 0.0497]], "relaxed_in": "r²SCAN+rVV10", "starting_structure": "a measured one from the Crystallography Open Database"}, "notes_on_the_results": {"notes": ["Band gap in mBJ, by VASP, on the structure that r²SCAN+rVV10 gave: 3.46 eV, direct, at Γ.", "The potential's strength c, which follows from the cell's mean of |∇ρ|/ρ, is 1.27. Becke and Johnson's own potential has c = 1.", "Band gap in r²SCAN+rVV10 itself, by our DFT code in the ground state: 2.95 eV, direct, at Γ."]}, "run_times": {"this_calculation": ["VASP, mBJ ground state and band-edge search (40 atoms, 8 k-points): 2.6 h on 16 vCPUs (AMD EPYC)."]}}